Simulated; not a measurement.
{"formula": "Al4C3", "space_group": "R-3m", "property": "point defect", "of": {"defect": "Be on Al's site", "site": ["Al", "6c", 0, 0, 0.2935]}, "method": {"name": "DD-RSH-CAM supercell at one k-point, with the atoms held where r²SCAN left them after a search in PBEsol, and corrected for its size", "program": "VASP 6.6.1, with our DFT code for the band gap and the permittivities, and pydefect 0.10.1 for the correction", "known_error": "Four deep acceptors' levels were 0.4 to 1.2 eV deeper than measured."}, "notes": ["Only the nearest neighbours are listed, so longer bonds may be left out.", "A shallow level's depth isn't the hybrid's own, since the model takes its mass and permittivity from the study in r²SCAN.", "The remaining notes are on the crystal's structure and ground state.", "The gap in r²SCAN is typically 20 to 30% too narrow, by our tests."], "caution": "Some of these results are doubtful; see the notes after them.", "values": {"host_band_gap_eV": 2.32, "stable_charges": [0, -1], "transition_levels": [{"charges": "0/-1", "above_valence_band_eV": 0.09, "below_conduction_band_eV": 2.22, "kind": "shallow acceptor"}]}, "structure": {"cell": {"a": 3.337, "c": 24.948}, "sites": [["Al", "6c", 0, 0, 0.1301], ["Al", "6c", 0, 0, 0.2935], ["C", "3a", 0, 0, 0], ["C", "6c", 0, 0, 0.2168]], "relaxed_in": "r²SCAN", "starting_structure": "a measured one from the Crystallography Open Database"}, "ground_state": {"method": "r²SCAN", "program": "our DFT code", "energy_above_hull_meV_per_atom": 0, "magnetic_order": "none"}, "notes_on_the_results": {"notes": ["Charges from +1 to −1 were calculated, in a supercell of 63 atoms whose images lie 9.8 Å apart. There, at one k-point, VASP relaxed seven defect structures with PBEsol, and then, with r²SCAN, the best at each charge that the defect held. A relaxation stops, often at its first step in the second functional, once it is predicted to gain under 4 meV more in the first or 8 meV in the second, and that gain is counted. One that runs out of steps may have up to 50 meV left. The size correction (after Kumagai and Oba) uses a static permittivity of 15.3 to 17.1 by axis. Of two sites it is on the one that is lowest at a charge of −1, by 0.44 eV in PBEsol. Its other charges were started only there, and on another site its levels may differ.", "VASP then ran DD-RSH-CAM on two of the defect's structures and on the perfect cell, with the atoms held. Those are the states that were stable in r²SCAN or might become so, and the hybrid hasn't tested any other charge. The valence-band top is the perfect cell's highest level, moved by r²SCAN's step from its k-point to the true top, and the gap of 2.3 eV is DD-RSH-CAM's by our DFT code. DD-RSH-CAM's share of exact exchange falls from 100% at short range to 14% at long range, which is the inverse of the crystal's electronic permittivity, and is half way between at 0.4 Å.", "As the Fermi level rises through the gap, the defect's charge goes from 0 to −1. (0/−1) is shallow: no deeper state of its hole was found, and a hydrogen-like model with a calculated band mass of 1.7 free-electron masses binds it by roughly 0.092 eV. No positive state was found to be stable in the gap.", "Counting from the valence-band top, the study from r²SCAN's energies, in HSE06's gap of 2.2 eV, has (0/−1) shallow, about 0.092 eV from its own band's edge by a hydrogen-like model.", "At a charge of −1, it has 4 C at 1.76 to 2.25 Å, where Al had 4 C at 1.91 to 2.17 Å.", "In DD-RSH-CAM some of the charge is in a band at a charge of 0, so that state is left out.", "These further numbers aren't settled. A state at a charge of 0 isn't counted, since some of the charge is in a band. If it is counted, then by DD-RSH-CAM's own states, at 0 and −1, (0/−1) lies 0.27 eV above the valence-band top. The energy of so spread a hole depends on the cell. At its one k-point, the perfect crystal's highest filled level lies 0.19 eV below the valence-band top, and the hole gains up to 0.28 eV by exchange with itself."]}, "run_times": {"this_property": ["Our DFT code, r²SCAN DFPT permittivity and Born charges with their ground state (7 atoms, 256 k-points, 256-point k-mesh for the field's response in a reduced basis): 16 s on 16 vCPUs (AMD EPYC).", "Our DFT code, RPA@r²SCAN dielectric matrix at one q-point with its ground state (7 atoms, 16 k-points, 720 empty bands, 150 eV screening cutoff): 12 s on 4 vCPUs (Intel Xeon).", "Our DFT code, DD-RSH-CAM single point (7 atoms, 121 k-points): 12 s on 16 vCPUs (Intel Xeon).", "Our DFT code, DD-RSH-CAM's screened stand-in single point with band energies (7 atoms, 121 k-points, bands at 3 k-points): 17 s on 16 vCPUs (Intel Xeon).", "Our DFT code, r²SCAN single point (7 atoms, 121 k-points): 3 s on 4 vCPUs (AMD EPYC).", "Our DFT code, HSE06 single point with band energies (7 atoms, 121 k-points, bands at 3 k-points): 17 s on 16 vCPUs (AMD EPYC).", "Our DFT code, r²SCAN single point with band energies (7 atoms, 432 k-points, bands at 4 k-points): 2 s on 4 vCPUs (AMD EPYC).", "Our DFT code, r²SCAN DFPT Γ-point phonons, permittivity and Born charges with their ground state (7 atoms, 256 k-points, 256-point k-mesh for the field's response in a reduced basis): 94 s on 16 vCPUs (Intel Xeon).", "pydefect, finite-size charge corrections, 8 runs: 2 to 3 s each on 4 vCPUs, summing to 18 s.", "Its runs, timed or not, include those on the perfect crystal, and the semilocal search for the defect's structures."]}}